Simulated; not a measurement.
{"formula": "LuScN2", "space_group": "R-3m", "property": "refractive index and optical absorption", "method": {"name": "r²SCAN by independent particles, moved to HSE06's gap, without excitons, local fields, phonons or spin–orbit coupling", "program": "dft", "known_error": "In our tests on 54 crystals with direct gaps over 1.2 eV, it missed the refractive index measured below the gap by 3% on average, while Abbe numbers were about a quarter too high, and absorption near the edge was often only half the measured."}, "notes": ["Coordinates of k are in the reciprocal axes of the conventional cell."], "caution": "The crystal's structure or ground state is in some doubt; see the notes after the results.", "values": {"refractive_index_at_long_wavelengths": 3.01, "electronic_permittivity": 9.04, "refractive_index_at_589_nm": 3.48, "refractive_index_at_589_nm_by_polarisation": {"across c": 3.48, "along c": 3.46}, "birefringence_at_long_wavelengths": 0.013, "birefringence_at_589_nm": 0.017, "abbe_number": null, "onset_of_direct_absorption_at_1_per_μm_eV": 1.73, "onset_above_band_gap_eV": 0.9, "onset_of_direct_absorption_at_10_per_μm_eV": 1.84, "direct_absorption_at_589_nm_per_μm": 18, "efficiency_of_an_ideal_solar_cell_0.5_μm_thick_by_direct_absorption_percent": 10.3}, "structure": {"cell": {"a": 3.268, "c": 15.996}, "sites": [["Lu", "3a", 0, 0, 0], ["Sc", "3b", 0, 0, 0.5], ["N", "6c", 0, 0, 0.2473]], "relaxed_in": "r²SCAN", "starting_structure": "a calculated one, made by putting other elements into a structure from the Materials Project or the Crystallography Open Database and relaxing it with the learned potential PET-OMat"}, "ground_state": {"method": "r²SCAN", "program": "dft", "energy_above_hull_meV_per_atom": 22, "magnetic_order": "none"}, "notes_on_the_results": {"notes": ["Every transition is moved up by 0.72 eV, which makes the least direct gap 1.73 eV, as in HSE06. The band gap in HSE06 is 0.83 eV, and without phonons nothing is absorbed between the two.", "The transition across r²SCAN's least direct gap, at the zone-boundary point k = (0, 0.5, 1), is allowed: its Kane energy 2|p|²/m is 2.11 eV, as a mean over polarisations (1.0 across c and 4.2 along c). Another strong transition lies only 0.03 eV higher, and isn't counted.", "The polarisations' onsets lie close together: their spread, from where one reaches 1 per μm to where all do, is 0.01 eV.", "Up to 9 eV, the mean ε₂, smoothed by 0.1 eV, has peaks of 6.8 at 3.8 eV and 8.1 at 7.4 eV.", "Light of 589 nm lies above the direct gap, so the index there is the real part of a complex one, which we haven't tested and which can change fast with the wavelength. The mean index doesn't rise from 656 nm to 486, where it is 3.75 and 3.14, so it has no Abbe number.", "Sunlight (AM1.5G) offers 52.8 mA/cm² above the band gap of 0.83 eV, of which a film 500 nm thick on a mirror, with no reflection at its front, absorbs 21.4 by direct transitions. With only the radiative loss of a perfect absorber with that gap, a film's efficiency would be 10.3%. With so indirect a gap a real film also absorbs with a phonon's help, as silicon does, and could be far more efficient.", "The onsets share the error of HSE06's gap. In our tests on 27 semiconductors to which it gave under 1 eV, HSE06 missed the measured gap by 0.2 eV on average.", "The remaining notes are on the crystal's structure and ground state.", "In r²SCAN, a gap as narrow as this crystal's is often half the real one, or less."]}, "run_times": {"this_property": ["HSE06 single point (4 atoms, 256 k-points): 7 s on 16 vCPUs (Intel Xeon).", "r²SCAN single point with independent-particle optics (4 atoms, 864 k-points, 45 bands, k·p interpolation between the k-points): 24 s on 4 vCPUs (Intel Xeon).", "r²SCAN single point with independent-particle optics (4 atoms, 864 k-points, 1 k-point for the optics, 16 empty bands): 10 s on 4 vCPUs (Intel Xeon).", "Together these used 4.1 vCPU-minutes."]}}